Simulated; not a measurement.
{"formula": "K5InI6", "space_group": "C2/m", "property": "orbital make-up of the electronic states", "method": {"name": "r²SCAN+rVV10, with Löwdin's projections of the states", "program": "our DFT code", "known_error": "In our tests on 61 crystals, our DFT code and VASP agreed within 0.05 eV on a centre and 1 point on a share nine times in ten, but another choice of orbitals often changes a share by 10 to 60% of itself, and typically moves a centre by 0.1 eV, or by 0.3 for an early metal's d and 0.7 for a metal's p."}, "notes": ["Our DFT code projects the states on free atoms' orbitals, made orthogonal by Löwdin's method, and our own script averages over energy, so counts and shares are approximate.", "A shell's centre is the mean energy of the middle 80% of its filled states, over all its element's atoms, and its marks are the means around their 10% and 90% points. Its count includes its share of the bonds, so a formally empty shell has one too.", "Energies are from the valence-band top, and states are counted down to −17 eV. A shell may have gaps between its marks, so its centre is a mean and needn't be a level. Weight in a distant band can pull a mark far out, and the centre too.", "The shares of the highest filled and the lowest empty state are means over any states that are degenerate with them. Those within 0.3 eV can differ, since a flatter band nearby can outweigh that state.", "The rest of the states lies in shells that aren't named, such as most elements' outer s, or in no orbital, as between the atoms. At the lowest empty state it is so large that the named shells are a poor description. Most metals' empty p shells aren't projected on, so their neighbours' counts and shares take in part of that weight.", "These states are calculated without spin–orbit coupling, which would split I 5p and In 5p.", "The remaining notes are on the crystal's structure and ground state.", "The gap of a halide in r²SCAN+rVV10 is typically 25 to 35% too narrow, by our tests."], "structure": {"cell": {"a": 8.567, "b": 14.836, "c": 8.565, "beta": 109.47}, "sites": [["K", "2a", 0, 0, 0], ["K", "4g", 0, 0.3342, 0], ["K", "4h", 0, 0.1669, 0.5], ["In", "2d", 0, 0.5, 0.5], ["I", "4i", 0.25, 0, 0.7489], ["I", "8j", 0.2498, 0.3336, 0.7499]], "relaxed_in": "r²SCAN+rVV10", "starting_structure": "a calculated one from the Alexandria database"}, "values": {"filled_shells": {"K 3p": {"electrons_per_atom": 6.0, "centre_eV": -13.27, "lower_mark_eV": -13.4, "upper_mark_eV": -13.2}, "In 5s": {"electrons_per_atom": 2.0, "centre_eV": -2.47, "lower_mark_eV": -3.9, "upper_mark_eV": -0.1}, "In 5p": {"electrons_per_atom": 1.0, "centre_eV": null, "lower_mark_eV": null, "upper_mark_eV": -1.6}, "I 5p": {"electrons_per_atom": 5.7, "centre_eV": -1.63, "lower_mark_eV": -2.3, "upper_mark_eV": -1.2}}, "shares_within_0.3_eV_of_the_valence_band_top_percent": {"I 5p": 58, "In 5s": 38, "the rest": 4}, "shares_within_0.3_eV_of_the_conduction_band_bottom_percent": {"In 5p": 61, "I 5p": 9, "the rest": 29}, "shares_of_the_highest_filled_state_percent": {"I 5p": 60, "In 5s": 37, "the rest": 3}, "shares_of_the_lowest_empty_state_percent": {"In 5p": 51, "I 5p": 8, "the rest": 41}}, "ground_state": {"method": "r²SCAN+rVV10", "program": "our DFT code", "energy_above_hull_meV_per_atom": 14, "magnetic_order": "none"}, "notes_on_the_results": {"notes": ["Part of In 5p lies far down, among the s bands, which pull its lower mark down to −11.7 eV, and can pull its centre too, which comes out at −3.17 eV, so neither is given as a value.", "The highest energy at which K 3p holds most of the states is −13.21 eV, and the next band begins 1.25 eV above that."]}, "run_times": {"this_property": ["Our DFT code, r²SCAN+rVV10 single point with density of states (12 atoms, 48 k-points, 448-point k-mesh for the density of states): 26 s on 16 vCPUs (AMD EPYC)."]}}